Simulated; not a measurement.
{"formula": "PbSe", "space_group": "Fm-3m", "property": "the gap in a hybrid whose share of exact exchange follows the crystal's screening", "method": {"name": "a dielectric-dependent hybrid, starting from the crystal as relaxed in r²SCAN+rVV10", "program": "dft", "run_in": "DD-r²SCANH", "by_quantity": ["band gap: DD-r²SCANH; without spin–orbit coupling, which may invert its bands"], "in_general": "DD-r²SCANH is r²SCAN with a share 1/ε∞ of exact exchange at every range. Elements beyond Ni bring spin–orbit coupling, except beside some lanthanides. Zero-point motion, narrowing wide gaps by up to 1 eV, is omitted. Allowing for both, over 39 solids (Riemelmoser et al., 2026, Nat. Commun. 17, 8323) its mean error was 0.1 eV for gaps under 4.5 eV and 0.4 above. HSE06 rivals it only below 2 eV. The DFT code gives the permittivity and the levels, and our own scripts find the band edges among them.", "caveats": ["This hybrid has no fitted number, but its authors chose r²SCAN as its base by agreement with measured band gaps, and this crystal may have been among those compared."]}, "notes": ["That share is the inverse of the electronic permittivity, which by perturbation theory in r²SCAN is 17.6."], "caution": "Some of these results are doubtful; see the notes after them.", "values": {"band_gap_by_DD-r²SCANH_in_eV": null, "excess_of_the_least_direct_gap_over_the_band_gap_by_DD-r²SCANH_in_eV": null, "electronic_permittivity_by_r²SCAN": 17.58}, "structure": {"cell": {"a": 6.14}, "sites": [["Pb", "4a", 0, 0, 0], ["Se", "4b", 0.5, 0.5, 0.5]], "relaxed_in": "r²SCAN+rVV10", "starting_structure": "a measured one from the Crystallography Open Database"}, "notes_on_the_results": {"notes": ["The DFT code calculated the crystal as relaxed in r²SCAN+rVV10, with no atom moved, in the dielectric-dependent hybrid DD-r²SCANH, which here is r²SCAN with 5.7% exact exchange at every range.", "Band gap in DD-r²SCANH, without spin–orbit coupling: 0.80 eV, direct, at L.", "The gap with the coupling isn't given. The coupling leaves r²SCAN with a gap of only 0.05 eV, so this calculation can't rule out that it inverts the bands, which this hybrid would misjudge."]}, "run_times": {"this_calculation": ["r²SCAN DFPT permittivity and Born charges with their ground state (2 atoms, 9×9×9 k-mesh, 12×12×12 non-uniform k-mesh for the field's response in a reduced basis): 42 s on 4 vCPUs (Intel Xeon).", "r²SCAN-based global hybrid single point (2 atoms, 6×6×6 k-mesh): 5 s on 16 vCPUs (Intel Xeon).", "r²SCAN+SOC single point with band energies (2 atoms, 6×6×6 k-mesh, with a search for the band edges over many further k-points): 13 s on 4 vCPUs (Intel Xeon).", "Together these used 5.0 vCPU-minutes."]}}